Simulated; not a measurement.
{"material": "amorphous Al₃₂Zr₂₉Hf₂₇Ti₁₂ oxide", "family": "amorphous high-κ oxides", "design": {"base": "Al", "second": "Hf", "second_percent": 27, "third": "Zr", "third_percent": 29, "fourth": "Ti", "fourth_percent": 12, "nitrogen": 0}, "nominal_atomic_percent": {"Al": 11.27, "Hf": 9.51, "O": 64.79, "Ti": 4.23, "Zr": 10.21}, "method": "One cell of this glass, which learned potentials quenched from the melt and DFT then relaxed. One cell's values scatter about the glass's. Springs kept the hot anions from pairing. So fast a quench leaves more disorder than a real glass has, and the composition may really crystallise or unmix. VASP then calculated the cells in r²SCAN+rVV10 at one k-point, without spin. A cell counts as relaxed if no force is over 0.15 eV/Å. A learned potential proposes how the ions follow a strain or a field, and directions in which it slides are pinned. That can leave one cell's modulus a fifth too high. The moduli are Voigt's averages, an upper bound. Neighbours are counted within 1.32 times the cation's usual distance to its three nearest anions, and their means are over the cations. The mean bond length averages each kind of bond's median. The formation energy is from the elements' crystals and molecules, whose runs had their own cutoff and k-meshes, with no correction. The electrons' responses are plain r²SCAN's. The spectrum is of independent electrons on a finer mesh, with the empty bands raised by HSE06's shift. Tauc's line is fitted where α is 30,000 to 200,000 per cm, and no gap is given where it ends well below the cells' lowest transitions. The index is at 633 nm, from ε∞ in a finite field, with that spectrum's dispersion.", "check_against_measurements": {"summary": "Against measurements on dense films and bulk glasses of oxides and oxynitrides, this method's mean error, and its root-mean-square error in a change, were: density 1% low and 5% (45 cases); Young's modulus 18% low and 21% (29 cases); index 1% high and 3% (34 cases); dielectric constant κ 3% low and 37% (76 cases); Tauc gap 13% low and 23% (31 cases, and 1 with no value). Over amorphous materials of all sorts, they were 1% high and 2% for 50 bond lengths, and 1% high and 13% for 53 coordination numbers. No formation energy or thermal conductivity was compared.", "properties": {"density": {"bar": "met", "least_change_taken_as_resolved": "12%"}, "Young's modulus": {"bar": "missed, with an error in a change of 21% (23% among films), against a bar of 11% and 64% for predicting no change", "least_change_taken_as_resolved": "26%"}, "refractive index": {"bar": "missed, with an error in a change of 4.1% among films, against a bar of 3.5% and 19% for predicting no change", "least_change_taken_as_resolved": "7%"}, "dielectric constant κ": {"bar": "missed, with an error in a change of 37% (45% among films), against a bar of 15% and 90% for predicting no change", "least_change_taken_as_resolved": "57%"}, "Tauc gap": {"bar": "missed, with an error in a change of 23%, against a bar of 9% and 39% for predicting no change", "least_change_taken_as_resolved": "26%"}, "mean bond length": {"bar": "missed, with an error in a change of 2.7% among films, against a bar of 2% and 22% for predicting no change", "least_change_taken_as_resolved": "4%"}, "mean coordination number": {"bar": "missed, with an error in a change of 13% (15% among films), against a bar of 10% and 69% for predicting no change", "least_change_taken_as_resolved": "17%"}}}, "atoms_in_the_cell": {"Al": 12, "Hf": 9, "O": 66, "Ti": 4, "Zr": 11}, "density_g_per_cm3": 5.858, "youngs_modulus_gpa": 173.07, "mean_coordination": 5.972, "mean_bond_length_angstrom": 2.03, "formation_energy_ev_per_atom": -3.507, "bulk_modulus_gpa": 141.887, "shear_modulus_gpa": 66.735, "failures": [], "structure_from_the_learned_potential": {"cubic_cell_side_angstrom": 10.591, "positions_angstrom": {"Al": [[5.675, 4.521, 3.889], [5.618, 8.717, 10.225], [0.85, 4.709, 7.166], [8.093, 9.31, 8.729], [2.417, 5.623, 2.945], [1.844, 10.544, 3.333], [5.308, 6.768, 1.847], [2.449, 10.236, 8.935], [10.381, 5.561, 1.445], [3.157, 2.976, 2.961], [6.914, 7.032, 4.879], [9.416, 1.089, 3.937]], "Hf": [[5.23, 0.844, 8.409], [5.045, 2.173, 5.567], [7.533, 0.195, 6.01], [10.248, 1.058, 8.999], [0.386, 2.451, 1.997], [9.231, 6.67, 6.838], [3.584, 5.4, 5.829], [2.506, 8.342, 1.377], [9.275, 4.166, 9.622]], "O": [[1.507, 8.69, 3.358], [9.697, 5.429, 3.102], [4.345, 2.768, 1.686], [2.322, 7.31, 10.086], [0.317, 2.309, 4.31], [5.838, 0.456, 4.822], [9.291, 8.09, 8.248], [3.264, 2.026, 4.519], [0.459, 8.254, 5.796], [7.083, 7.051, 7.035], [4.99, 7.75, 8.762], [5.141, 6.673, 5.468], [8.536, 5.29, 8.124], [9.947, 6.27, 10.468], [5.138, 4.134, 5.712], [3.409, 9.939, 2.575], [3.331, 4.415, 10.294], [0.942, 9.559, 8.289], [1.838, 1.302, 9.229], [0.664, 3.676, 8.604], [3.544, 6.747, 2.196], [2.128, 6.414, 4.606], [2.996, 9.91, 10.586], [10.362, 3.945, 0.77], [9.003, 2.677, 2.811], [7.464, 4.726, 10.355], [1.739, 3.994, 2.544], [6.607, 9.817, 7.732], [3.776, 4.617, 3.774], [5.8, 5.047, 2.185], [9.261, 8.313, 2.368], [0.597, 8.892, 0.581], [9.386, 10.236, 5.068], [6.159, 2.816, 3.766], [0.126, 0.353, 2.824], [3.781, 2.102, 7.254], [4.968, 8.489, 1.242], [6.839, 2.472, 0.849], [5.318, 6.217, 0.11], [3.128, 7.391, 6.79], [8.374, 1.97, 5.164], [6.424, 1.678, 7.03], [5.363, 4.918, 8.631], [9.072, 10.52, 7.507], [1.089, 6.573, 2.073], [4.456, 2.127, 9.81], [7.24, 5.191, 4.548], [8.97, 10.21, 9.973], [6.637, 8.869, 5.273], [7.245, 8.152, 9.869], [3.946, 9.043, 5.014], [1.62, 10.561, 5.161], [8.741, 7.24, 4.965], [10.001, 4.842, 5.966], [2.828, 4.96, 7.74], [3.869, 10.055, 7.848], [1.862, 3.832, 5.929], [8.212, 0.326, 2.678], [8.86, 2.387, 8.988], [2.252, 1.483, 2.23], [10.476, 1.265, 0.463], [5.711, 0.425, 2.237], [6.222, 7.535, 3.219], [0.544, 1.325, 6.948], [0.503, 6.343, 7.808], [5.588, 10.479, 10.151]], "Ti": [[0.104, 10.088, 6.385], [2.301, 8.183, 5.291], [1.598, 2.044, 5.571], [7.039, 1.805, 2.424]], "Zr": [[4.175, 0.78, 1.001], [5.132, 8.37, 6.749], [6.845, 6.202, 8.987], [5.358, 9.423, 3.513], [9.579, 10.007, 1.305], [2.771, 3.061, 8.833], [0.358, 7.685, 9.438], [3.706, 6.115, 9.214], [10.316, 7.45, 3.667], [5.488, 4.032, 0.366], [8.875, 4.022, 4.468]]}}, "structure_relaxed_by_dft": {"cubic_cell_side_angstrom": 10.583, "positions_angstrom": {"Al": [[5.689, 4.526, 3.905], [5.636, 8.766, 10.208], [0.856, 4.722, 7.191], [8.088, 9.307, 8.704], [2.455, 5.605, 3.019], [1.852, 10.513, 3.357], [5.311, 6.75, 1.787], [2.449, 10.232, 8.938], [10.387, 5.538, 1.455], [3.14, 2.965, 3.02], [6.936, 7.041, 4.804], [9.43, 1.068, 3.948]], "Hf": [[5.246, 0.859, 8.41], [5.064, 2.149, 5.542], [7.549, 0.178, 5.995], [10.231, 1.074, 8.997], [0.382, 2.449, 2.0], [9.239, 6.688, 6.819], [3.749, 5.364, 6.008], [2.502, 8.313, 1.391], [9.209, 4.155, 9.587]], "O": [[1.533, 8.661, 3.384], [9.706, 5.399, 3.107], [4.331, 2.733, 1.754], [2.254, 7.324, 10.086], [0.301, 2.332, 4.331], [5.859, 0.458, 4.78], [9.297, 8.122, 8.205], [3.256, 1.992, 4.549], [0.478, 8.214, 5.811], [7.109, 7.151, 7.001], [4.915, 7.893, 8.824], [5.177, 6.678, 5.382], [8.497, 5.334, 8.104], [9.864, 6.259, 10.504], [5.245, 4.09, 5.696], [3.413, 9.917, 2.578], [3.46, 4.397, 10.196], [0.94, 9.555, 8.304], [1.829, 1.302, 9.238], [0.565, 3.639, 8.602], [3.556, 6.7, 2.179], [2.213, 6.378, 4.683], [2.997, 9.899, 10.582], [10.296, 3.926, 0.761], [9.012, 2.638, 2.818], [7.235, 4.557, 10.082], [1.746, 3.998, 2.546], [6.604, 9.808, 7.718], [3.8, 4.579, 3.826], [5.806, 5.051, 2.187], [9.263, 8.292, 2.366], [0.601, 8.886, 0.63], [9.41, 10.209, 5.081], [6.157, 2.814, 3.76], [0.138, 0.349, 2.844], [3.83, 2.17, 7.282], [4.949, 8.437, 1.187], [6.847, 2.439, 0.909], [5.295, 6.115, 10.579], [3.18, 7.385, 6.868], [8.367, 1.945, 5.155], [6.431, 1.659, 7.001], [5.114, 5.497, 7.89], [9.056, 10.531, 7.511], [1.109, 6.548, 2.104], [4.443, 2.114, 9.825], [7.269, 5.195, 4.518], [8.984, 10.162, 9.97], [6.65, 8.87, 5.225], [7.234, 8.114, 9.811], [3.952, 9.018, 5.041], [1.608, 10.555, 5.183], [8.746, 7.244, 4.941], [10.024, 4.854, 5.966], [2.659, 4.97, 7.8], [3.856, 10.123, 7.837], [1.883, 3.792, 5.973], [8.213, 0.28, 2.731], [8.792, 2.354, 9.02], [2.245, 1.475, 2.264], [10.472, 1.25, 0.473], [5.711, 0.385, 2.225], [6.243, 7.532, 3.15], [0.535, 1.312, 6.966], [0.467, 6.347, 7.855], [5.629, 10.51, 10.167]], "Ti": [[0.121, 10.057, 6.409], [2.336, 8.114, 5.346], [1.582, 2.04, 5.592], [7.039, 1.755, 2.48]], "Zr": [[4.16, 0.767, 1.015], [5.165, 8.327, 6.757], [6.746, 6.225, 8.861], [5.361, 9.397, 3.517], [9.573, 10.003, 1.32], [2.745, 3.05, 8.808], [0.285, 7.7, 9.474], [3.643, 6.198, 9.174], [10.326, 7.444, 3.665], [5.451, 3.962, 0.472], [8.903, 4.002, 4.476]]}}, "run_times": ["melt and quench on the learned potential PET-MAD-S 1.6 (with VASP's single points, to correct its pressure), 6 runs (97 to 102 atoms): 4,046 to 10,409 s each on 4 vCPUs (AMD EPYC, Intel Xeon).", "r²SCAN+rVV10 relaxation in VASP, 6 runs (97 to 102 atoms): 476 to 1,101 s each on 16 vCPUs (AMD EPYC).", "r²SCAN response to a field in VASP, 4 runs (97 to 102 atoms): 1,205 to 2,004 s each on 16 vCPUs (AMD EPYC, Intel Xeon).", "r²SCAN+rVV10 force constants in VASP, 4 runs (97 to 102 atoms): 676 to 791 s each on 16 vCPUs (AMD EPYC, Intel Xeon).", "r²SCAN+rVV10 elastic constants in VASP, 6 runs (97 to 102 atoms): 1,057 to 2,241 s each on 16 vCPUs (AMD EPYC, Intel Xeon).", "HSE06 levels in VASP, 4 runs (97 to 102 atoms): 208 to 320 s each on 16 vCPUs (AMD EPYC).", "r²SCAN optical spectrum in VASP, 4 runs (97 to 102 atoms): 683 to 1,201 s each on 16 vCPUs (AMD EPYC, Intel Xeon)."]}